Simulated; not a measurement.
{"formula": "Cs2EuF6", "space_group": "P-3m1", "property": "magnetic ordering temperature, exchange couplings and magnons", "method": {"name": "r²SCAN+U (U = 5.4 eV on Eu) linear response, with a classical Monte Carlo", "program": "The DFT code and UppASD 6.0.2", "known_error": "Our tests had too few crystals with such spins to give its error."}, "notes": ["These values belong to the calculated collinear order, which may well not be the real one, and another order would have others.", "The spins are turned slightly, with all the electrons free to relax, and the energy is mapped on E = −Σ J e·e over pairs of unit vectors, so a positive J favours parallel spins.", "The response is on a k-mesh of 105 points, with 192 empty bands and a smearing of 0.05 eV.", "The Curie–Weiss temperature is much rougher than an ordering temperature, and can have the wrong sign where couplings compete.", "With the same couplings, quantum spins S would have mean-field and Curie–Weiss temperatures (S + 1)/S times as large as these classical ones.", "The model leaves out the spins' dipolar energy, which matters where they order at a few kelvin.", "With a U the couplings and magnons may still be too strong. Classical spins order too low, which can hide that in the temperature.", "The remaining notes are on the crystal's structure and ground state.", "r²SCAN puts Eu's filled 4f levels too high, which narrows the gap of a compound of divalent Eu or closes it, and its volume can be 5% too small. It also binds trivalent Eu too weakly, by about 0.6 eV for each Eu atom beyond its usual error, in our test against measurement.", "Beside the open 4f shell of trivalent Ce, Eu or Yb, the gap in r²SCAN usually opens at the 4f levels, and was 4 to 8 times too narrow in our tests on five oxides.", "r²SCAN can choose the wrong magnetic order, or give one to a crystal that really has none."], "caution": "Some of these results are doubtful; see the notes after them.", "values": {"curie_temperature_K": null}, "structure": {"cell": {"a": 6.56, "c": 4.902}, "sites": [["Cs", "2d", "1/3", "2/3", 0.2938], ["Eu", "1a", 0, 0, 0], ["F", "6i", 0.1602, 0.8398, 0.7727]], "relaxed_in": "r²SCAN", "starting_structure": "a calculated one from the Alexandria database"}, "ground_state": {"method": "r²SCAN", "program": "dft", "energy_above_hull_meV_per_atom": 0, "magnetic_order": "ferromagnetic", "kind_of_order_is_decided_in_this_method": false}, "notes_on_the_results": {"notes": ["None of the figures below is given as a value, since its Eu has the moment of the trivalent ion, whose real orbital moment cancels its spin, so that the real crystal may lack the model's spins on Eu.", "In this calculation it is an insulator, with a gap of 0.16 eV. That is judged on a k-mesh, between whose points so narrow a gap may close. Its spins are Eu 4.99 μB, with what they induce around them. The moment on F (0.15 μB) counts as induced, and not as a spin.", "The chief couplings in meV, each with the first atom's number of such neighbours: Eu–Eu +0.12 (2 at 4.90 Å), +0.26 (4 at 6.56 Å), +0.06 (2 at 6.56 Å), +0.10 (4 at 8.19 Å), +0.06 (8 at 8.19 Å).", "All of one atom's couplings add up to: Eu +2.26 meV. The model fades them out between 7 and 14 Å, and each sum is of the faded ones, though the chief couplings are given whole. Pairs that the crystal's symmetry relates have different couplings in this order, which no Heisenberg model on a rigid lattice would give. One cause may be that the order strains the cell, so that the pairs' lengths differ from those listed by up to 0.07 Å. The couplings are therefore averaged for all but the magnons, and then add up to: Eu +2.26 meV.", "In the model this order is stable against every small turn, so no spiral, canting or other order lies lower.", "In a classical Monte Carlo (UppASD) it orders at 7.2 K, against 8.7 K in mean field. The Curie–Weiss temperature is +8.7 K for these classical spins.", "Magnons, by UppASD's linear spin-wave theory without anisotropy: their band is 1.3 meV wide, and the stiffness D of ħω = Dq² is 7.2 meV Å², the geometric mean of three principal values that run from 5.1 to 11. That is an exchange stiffness A of 0.08 pJ/m.", "In our tests this response put near neighbours' couplings up to about 4 meV too far in favour of the order that it started from. With couplings as weak as these, that can decide whether the order is stable, and raise its temperature and its magnons' energies and speeds.", "The remaining notes are on the crystal's structure and ground state.", "Learned potentials relaxed some other structures of this formula and put them higher, and DFT didn't calculate them, so one may still be lower.", "Its Eu has a moment of about 6 μB, which marks it as trivalent, or nearly so. The real trivalent ion has no moment in its ground state, since its orbital moment, which is left out here, cancels its spin. r²SCAN also puts its one empty majority-spin 4f level at or just above the Fermi level, which closes any real gap or makes it far too narrow.", "The magnetic order is undecided, since the lowest states are too close to rank with confidence.", "A distortion to a lower symmetry strains the crystal by up to 1.1% and shifts atoms by up to 0.06 Å, which is averaged out in the structure that is given."]}, "run_times": {"this_property": ["r²SCAN+U single point (18 atoms, 40 k-points, spin-polarised, light settings): 14 s on 16 vCPUs (Intel Xeon).", "r²SCAN+U single point with exchange couplings (18 atoms, 105 k-points, spin-polarised): 4.1 min on 16 vCPUs (AMD EPYC).", "UppASD, classical Heisenberg Monte Carlo temperature scan with the model's ground state and spin waves (2 spins and 66 couplings per cell, supercells of some thousands of spins): 22 s on 16 vCPUs (AMD EPYC).", "Together these used 75 vCPU-minutes."]}}